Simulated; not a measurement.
{"formula": "Sc2ZnSn2", "space_group": "P4/mbm", "property": "relaxed structure and formation energy", "method": {"name": "r²SCAN", "program": "dft", "known_error": "On alloys and other crystals with few anions or none in our tests, it missed measured formation enthalpies by 0.05 eV per atom and volumes by 1.5% on average. Its competing phases and elements may have used any of our builds. Put on one zero, their energies agreed within 0.13 meV per atom in nine of ten, but about one magnetic run in fifty ended in another state."}, "notes": ["A learned potential took the relaxation's first steps, and DFT finished it. No distortion of lower symmetry was looked for, except any that an order of spins or orbitals brings, so the crystal may be unstable against one.", "The values with spin–orbit coupling rest on a further run, with no atom moved. All the others leave it out.", "The hull is built from a list of measured and predicted phases of these elements, in the same method. Most of those were relaxed by a learned potential and then loosely by DFT, which in a few left the potential's cell as it was.", "In our tests the cohesive energies of 22 transition metals missed by 0.4 eV per atom on average, and a compound carries its elements' errors in proportion.", "The states at the Fermi level are averaged over about 0.1 eV.", "The formation energy is relative to hcp Sc (ferromagnetic in r²SCAN, unlike the real metal; the moments lower that metal by about 40 meV per Sc atom), hcp Zn and grey Sn.", "Our list of phases has no other structure of this formula, so none was compared.", "r²SCAN puts grey tin, the reference for Sn, about 0.1 eV per atom too far below white tin, the metal (against the real difference in Mehl et al., arXiv:2010.07168). So a metal's formation energy can be about 0.1 eV too high for each Sn atom, as our fit to measured intermetallics also finds, with a wide scatter. That changes its energy above the hull only where elemental Sn is a competing phase."], "values": {"formation_energy_eV_per_atom": -0.453, "energy_above_hull_meV_per_atom": 129, "cohesive_energy_eV_per_atom": 3.66, "band_gap_eV": 0.0, "states_at_fermi_level_per_eV_per_atom": 0.37, "unenhanced_sommerfeld_coefficient_mJ_per_K2_per_mol_of_atoms": 0.87, "density_g_per_cm3": 5.93, "volume_Å3_per_atom": 22.0, "magnetic_order": "none", "formation_energy_with_spin_orbit_eV_per_atom": -0.454, "band_gap_with_spin_orbit_eV": 0.0, "states_at_fermi_level_with_spin_orbit_per_eV_per_atom": 0.37, "dimensions_of_bonding": 3, "is_polar": false, "nearest_neighbours_Å": {"Zn–Sn": 2.76, "Sc–Sn": 2.9}, "neighbours": {"Sc": "6 Sn (2 at 2.90 and 4 at 3.09 Å), 4 Zn at 3.42 Å and 1 Sc at 3.42 Å", "Zn": "4 Sn at 2.76 Å and 8 Sc at 3.42 Å [cuboctahedron]", "Sn": "2 Zn at 2.76 Å, 1 Sn at 2.81 Å and 6 Sc (2 at 2.90 and 4 at 3.09 Å)"}, "lowest_mixture_of_other_formulas": [{"formula": "ScZnSn", "space_group": "P6_3/mmc", "share_of_atoms": 0.6, "formation_energy_eV_per_atom": -0.508, "structure_is_by_analogy": true}, {"formula": "ScSn", "space_group": "I4_1/amd", "share_of_atoms": 0.4, "formation_energy_eV_per_atom": -0.695, "structure_is_by_analogy": true}], "energy_above_that_mixture_meV_per_atom": 129}, "structure": {"cell": {"a": 7.135, "c": 4.321}, "sites": [["Sc", "4g", 0.1697, 0.6697, 0], ["Zn", "2b", 0, 0, 0.5], ["Sn", "4h", 0.3608, 0.8608, 0.5]], "relaxed_in": "r²SCAN", "before_relaxation": {"source": "a calculated one from the Alexandria database", "space_group": "P4/mbm", "cell": {"a": 7.189, "c": 4.322}, "sites": [["Sc", "4g", 0.1691, 0.6691, 0], ["Zn", "2b", 0, 0, 0.5], ["Sn", "4h", 0.3607, 0.8607, 0.5]]}}, "notes_on_the_results": {"notes": ["No lower state came from starting with parallel spins."]}, "run_times": {"relaxation_and_ground_state": ["The learned potential PET-MAD, first guess at the structure, which DFT may not use (10 atoms): 14 s on 4 vCPUs (AMD EPYC).", "r²SCAN single point, 5 runs (10 atoms): from 17 s (144 k-points, light settings) to 24 s (144 k-points, spin-polarised, light settings) on 4 vCPUs (Intel Xeon), summing to 1.8 min.", "r²SCAN relaxation (10 atoms, 180 k-points, 5 steps): 8 s on 16 vCPUs (Intel Xeon).", "r²SCAN single point with band energies (10 atoms, 192 k-points, bands at 128 k-points): 12 s on 16 vCPUs (Intel Xeon).", "r²SCAN single point with density of states (10 atoms, 108 k-points, 864-point k-mesh for the density of states): 42 s on 4 vCPUs (Intel Xeon).", "r²SCAN+SOC single point with density of states (10 atoms, 108 k-points, 864-point k-mesh for the density of states): 17 s on 16 vCPUs (AMD EPYC).", "Together these used 21 vCPU-minutes."]}}